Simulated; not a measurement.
{"formula": "Li2B3O4F3", "space_group": "P2_12_12_1", "property": "spin–orbit splittings at the band edges", "method": {"name": "r²SCAN with spin–orbit coupling", "program": "dft", "known_error": "In our tests on 11 semiconductors with no atom heavier than tellurium, r²SCAN's split-off energies were typically 5% under the measured ones (in Carrier and Wei, arXiv:cond-mat/0403409), while its gaps are usually too narrow, and its spin splittings have had only one test against measurement (Sakano et al., arXiv:1205.3005)."}, "notes": ["The bands, and so the gap, were made self-consistent with spin–orbit coupling, with no atom moved.", "Coordinates of k are in the reciprocal axes of the conventional cell.", "The remaining notes are on the crystal's structure and ground state.", "The gap in r²SCAN is typically 20 to 30% too narrow, by our tests."], "values": {"r²SCAN_gap_without_the_coupling_eV": 7.26, "r²SCAN_gap_with_the_coupling_eV": 7.26, "valence_top_at": "zone-boundary point k = (0.5, 0, 0)", "conduction_bottom_at": "Γ", "valence_spin_splitting_meV": 0, "conduction_spin_splitting_meV": 0, "conduction_spin_splitting_coefficient_α_eV_Å": "under 0.05"}, "structure": {"cell": {"a": 4.848, "b": 8.741, "c": 12.287}, "sites": [["Li", "4a", 0.0856, 0.1457, 0.1031], ["Li", "4a", 0.1697, 0.208, 0.5706], ["B", "4a", 0.0181, 0.921, 0.2689], ["B", "4a", 0.0877, 0.1809, 0.3401], ["B", "4a", 0.0934, 0.4684, 0.0381], ["O", "4a", 0.0296, 0.626, 0.0582], ["O", "4a", 0.0441, 0.3662, 0.1293], ["O", "4a", 0.0445, 0.8271, 0.1812], ["O", "4a", 0.0584, 0.0736, 0.2511], ["F", "4a", 0.0651, 0.9163, 0.5537], ["F", "4a", 0.126, 0.5477, 0.5046], ["F", "4a", 0.1208, 0.7915, 0.854]], "relaxed_in": "r²SCAN", "starting_structure": "a calculated one from the Materials Project"}, "ground_state": {"method": "r²SCAN", "program": "dft", "energy_above_hull_meV_per_atom": 0, "magnetic_order": "none"}, "notes_on_the_results": {"notes": ["Without the coupling, neither edge is a threefold level that lies clear of the other bands, so no split-off energy is given.", "Spins at the valence edge: the band's two branches lie within 1 meV of each other. At the zone-boundary point k = (0.5, 0, 0) the level is fourfold, or nearly, so no one linear coefficient describes it.", "Spins at the conduction edge: the band's two branches lie within 1 meV of each other. Near Γ they have no splitting that is linear in k, or one with a coefficient under 0.05 eV Å."]}, "run_times": {"this_property": ["r²SCAN+SOC single point with band energies (48 atoms, 24 k-points, with a search for the band edges over many further k-points): 3.2 min on 16 vCPUs (AMD EPYC)."]}}